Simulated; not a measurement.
{"formula": "CeNiF6", "space_group": "Fm-3m", "property": "refractive index and optical absorption", "method": {"name": "r²SCAN+U by independent particles, moved to HSE06's gap, without excitons, local fields, phonons or spin–orbit coupling", "program": "dft", "known_error": "We have no test on magnets, and in our tests on 54 other crystals with direct gaps over 1.2 eV, it missed the refractive index measured below the gap by 3% on average."}, "notes": ["In a magnet one shift for all transitions is crude, and those within an ion's own shell, which colour many such crystals, are missing. r²SCAN+U misplaces the f levels of Ce, so the transitions from or to them are unreliable.", "The onsets share the error of HSE06's gap. In our tests on 44 magnetic insulators of 3d metals, HSE06 missed the measured gap, mostly an edge of absorption, by 0.7 eV on average, and was usually too wide.", "The remaining notes are on the crystal's structure and ground state.", "In our tests on five chlorides and bromides, the gap in r²SCAN with a U was up to 1.5 eV too narrow. We have tested no fluoride, whose gap may be several eV too narrow.", "r²SCAN+U can choose the wrong magnetic order, or give one to a crystal that really has none."], "caution": "The crystal's structure or ground state is in some doubt; see the notes after the results.", "structure": {"cell": {"a": 8.311}, "sites": [["Ce", "4a", 0, 0, 0], ["Ni", "4b", 0.5, 0.5, 0.5], ["F", "24e", 0.2606, 0, 0]], "relaxed_in": "r²SCAN+U (U = 1 eV on Ce and 2.4 eV on Ni)", "starting_structure": "a calculated one from the Alexandria database"}, "values": {"refractive_index_at_long_wavelengths": 1.56, "electronic_permittivity": 2.44, "refractive_index_at_589_nm": 1.61, "abbe_number": 13, "onset_of_direct_absorption_at_1_per_μm_eV": 3.37, "onset_above_band_gap_eV": 0.17, "onset_of_direct_absorption_at_10_per_μm_eV": 3.43, "direct_absorption_at_589_nm_per_μm": 0, "efficiency_of_an_ideal_solar_cell_0.5_μm_thick_by_direct_absorption_percent": 1.8}, "ground_state": {"method": "r²SCAN+U", "program": "dft", "energy_above_hull_meV_per_atom": 50, "magnetic_order": "ferromagnetic", "kind_of_order_is_decided_in_this_method": false}, "notes_on_the_results": {"notes": ["Every transition is moved up by 1.11 eV, which makes the least direct gap 3.25 eV, as in HSE06. The band gap in HSE06 is 3.20 eV, and without a phonon or the flip of a spin nothing is absorbed between the two.", "The transition across r²SCAN+U's least direct gap, at X, is forbidden or nearly so: its Kane energy 2|p|²/m is under 0.01 eV. No transition at that point up to 3.0 eV higher has a mean Kane energy of 1 eV.", "Up to 10 eV, the mean ε₂, smoothed by 0.1 eV, has 8 peaks, of which the lowest in energy and the most prominent are 2.5 at 4.1 eV, 0.98 at 5.0 eV, 0.98 at 7.9 eV and 1.2 at 9.1 eV.", "The remaining notes are on the crystal's structure and ground state.", "The magnetic order is undecided, since the lowest states are too close to rank with confidence."]}, "run_times": {"this_property": ["HSE06 single point (8 atoms, 4×4×4 k-mesh, spin-polarised): 22 s on 16 vCPUs (AMD EPYC).", "r²SCAN+U single point with independent-particle optics, 2 runs (8 atoms, 8×8×8 k-mesh, spin-polarised): 21 s (1 k-point for the optics, 30 empty bands) and 2.5 min (47 empty bands, k·p interpolation between the k-points) on 4 vCPUs (AMD EPYC).", "Together these used 17 vCPU-minutes."]}}